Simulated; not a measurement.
{"formula": "Ba2WO5", "space_group": "Pnma", "property": "electronic permittivity and Born charges", "method": {"name": "HSE06 perturbation theory, with the ions held, on the structure from r²SCAN", "program": "dft", "known_error": "In our tests of HSE06 on 19 crystals without moments, the electronic permittivity was typically 2% from the measured one, and at worst 35% too low."}, "notes": ["The indices and the reflectance, at normal incidence, hold well below the gap and above the vibrations, and the polarisability is by Clausius and Mossotti's relation. A single permittivity is a mean over directions, and the single index and the reflectance follow from the mean electronic permittivity. The principal indices are listed lowest first, and the birefringence is their spread.", "Tensors have x along a and y in the plane of a and b, and a Born tensor is that of the atom at its site's listed position, with a row for each direction of the field. An element's sites are numbered in the structure's order.", "The structure's stability wasn't tested in HSE06.", "The values leave out spin–orbit coupling.", "The remaining notes are on the crystal's structure and ground state.", "In a wide-gap oxide of Ti, V, Nb, Ta, Mo or W, the gap in r²SCAN is typically 0 to 15% below the measured edge of absorption, by our tests."], "values": {"electronic_permittivity": 3.98, "refractive_index": 2.0, "principal_refractive_indices": [1.964, 1.986, 2.037], "birefringence": 0.072, "reflectance_below_the_gap": 0.11, "electronic_polarisability_Å3_per_formula_unit": 14.6, "electronic_permittivity_tensor": [[3.86, 0, 0], [0, 4.15, 0], [0, 0, 3.94]], "born_charges_e": [{"site": "Ba1", "mean": 2.95, "tensor": [[2.42, 0, 0.07], [0, 2.98, 0], [0.19, 0, 3.44]]}, {"site": "Ba2", "mean": 2.78, "tensor": [[3.07, 0, -0.4], [0, 2.73, 0], [-0.37, 0, 2.55]]}, {"site": "W", "mean": 6.74, "tensor": [[6.41, 0, -0.15], [0, 7.67, 0], [0.15, 0, 6.15]]}, {"site": "O1", "mean": -2.8, "tensor": [[-2.79, 1.33, -0.74], [1.69, -3.69, 0.84], [-0.68, 0.62, -1.93]]}, {"site": "O2", "mean": -2.58, "tensor": [[-2.17, 0, -0.97], [0, -1.95, 0], [-0.67, 0, -3.61]]}, {"site": "O3", "mean": -2.34, "tensor": [[-2.13, 0, -0.66], [0, -1.76, 0], [-0.94, 0, -3.13]]}, {"site": "O4", "mean": -2.38, "tensor": [[-2.4, -0.98, 0.5], [-0.93, -2.99, 0.48], [0.5, 0.54, -1.74]]}]}, "structure": {"cell": {"a": 7.422, "b": 5.736, "c": 11.533}, "sites": [["Ba", "4c", 0.0218, 0.25, 0.2143], ["Ba", "4c", 0.3229, 0.25, 0.9158], ["W", "4c", 0.322, 0.25, 0.5657], ["O", "4a", 0, 0, 0], ["O", "4c", 0.2251, 0.25, 0.4092], ["O", "4c", 0.4734, 0.25, 0.6947], ["O", "8d", 0.1768, 0.0103, 0.6143]], "relaxed_in": "r²SCAN", "starting_structure": "a calculated one from the Materials Project"}, "ground_state": {"method": "r²SCAN", "program": "dft", "energy_above_hull_meV_per_atom": 0, "magnetic_order": "none"}, "run_times": {"this_property": ["HSE06 single point (32 atoms, 8 k-points): 85 s on 16 vCPUs (Intel Xeon).", "HSE06 DFPT permittivity and Born charges with their ground state (32 atoms, 8 k-points): 14 min on 16 vCPUs (Intel Xeon).", "Together these used 4.2 vCPU-hours."]}}